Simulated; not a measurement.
{"formula": "Ta3SI7", "space_group": "P3m1", "property": "effective masses", "method": {"name": "r²SCAN+rVV10 without spin–orbit coupling or phonons, as the bare bands' conductivity masses, averaged over each edge's carriers at 300 K", "program": "The DFT code and BoltzTraP2 26.3.1", "known_error": "We have no test on bands as narrow as its holes', whose masses depend strongly on the functional, and whose real carriers often hop as small polarons, while in our tests the electrons' masses of 12 semiconductors were 8% off HSE06's."}, "notes": ["A carrier's mass is the harmonic mean over directions.", "The distance to the next band is the least at one k-point, among the states within 0.1 eV of the edge.", "Spin–orbit coupling on its heavy atoms can change the masses markedly.", "Spin–orbit coupling splits a degenerate valence top, and can make the holes' density-of-states mass lighter."], "caution": "The crystal's structure or ground state is in some doubt; see the notes after the results.", "values": {"electron_mass_mₑ": 1.2, "electron_masses_by_direction_mₑ": {"in the ab plane": 2.2, "along c": 0.63}, "electron_density_of_states_mass_mₑ": 1.2, "effective_density_of_conduction_states_at_300_K_per_cm3": 3.3e+19, "conduction_bottom_at": "Γ", "distance_to_the_next_conduction_band_eV": 1.13, "hole_mass_mₑ": 4.9, "hole_masses_by_direction_mₑ": {"in the ab plane": 5.0, "along c": 4.8}, "hole_density_of_states_mass_mₑ": 12, "effective_density_of_valence_states_at_300_K_per_cm3": 1e+21, "valence_top_at": "Γ", "distance_to_the_next_valence_band_eV": 0.0}, "structure": {"cell": {"a": 7.567, "c": 6.769}, "sites": [["Ta", "3d", 0.1283, 0.8717, 0], ["S", "1a", 0, 0, 0.2545], ["I", "1b", "1/3", "2/3", 0.7878], ["I", "3d", 0.5022, 0.4978, 0.2289], ["I", "3d", 0.8312, 0.1688, 0.7255]], "relaxed_in": "r²SCAN+rVV10", "starting_structure": "a calculated one, made by putting other elements into a structure from the Materials Project or the Crystallography Open Database and relaxing it with the learned potential PET-OMat"}, "ground_state": {"method": "r²SCAN+rVV10", "program": "dft", "energy_above_hull_meV_per_atom": 0, "magnetic_order": "none"}, "notes_on_the_results": {"notes": ["Two bands meet at the valence top, to within 5 meV.", "The remaining notes are on the crystal's structure and ground state.", "At its size, the gap in r²SCAN+rVV10 is typically 20 to 40% too narrow, by our tests, and can be under half the real one."]}, "run_times": {"this_property": ["r²SCAN+rVV10 single point with band energies (11 atoms, 80 k-points, bands at 27 k-points): 41 s on 4 vCPUs (Intel Xeon).", "r²SCAN+rVV10 single point with band energies, 4 runs (11 atoms, 80 k-points): from 14 s (bands at 158 k-points) to 77 s (bands at 320 k-points) on 16 vCPUs, summing to 2.3 min.", "BoltzTraP2, band interpolation and Boltzmann transport (11 atoms, 4 bands, 304 irreducible k-points): 3 s on 4 vCPUs (AMD EPYC).", "Together these used 39 vCPU-minutes."]}}